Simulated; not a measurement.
{"formula": "Y2GeAt2", "space_group": "R-3m", "property": "refractive index and optical absorption", "method": {"name": "r²SCAN+rVV10 by independent particles, moved to HSE06's gap, without excitons, local fields, phonons or spin–orbit coupling", "program": "dft", "known_error": "In our tests on 54 crystals with direct gaps over 1.2 eV, it missed the refractive index measured below the gap by 3% on average, while Abbe numbers were about a quarter too high, and absorption near the edge was often only half the measured."}, "notes": ["Local fields would lower the index and the absorption most for light polarised perpendicular to its layers. In our tests on four layered semiconductors, that index less the one within the layers was 0.2 to 0.6 too high, so a large birefringence may be half the real one, and a small one many times too small or of the wrong sign. If p, d or f levels of At form a band edge, spin–orbit coupling mixes them, which can shrink the spread between polarisations.", "The onsets share the error of HSE06's gap. We have no test against measurement on compounds of Po or At, and in our tests on 56 of Tl, Pb or Bi, HSE06 without spin–orbit coupling missed the measured gap by 0.5 eV on average, and was usually too wide.", "Coordinates of k are in the reciprocal axes of the conventional cell.", "The remaining notes are on the crystal's structure and ground state.", "Nearly all the compounds of At from which the hull is built are copies of like elements' compounds, so a missing competing phase is likelier than usual.", "Spin–orbit coupling, left out unless a result names it, is strong in At. In our r²SCAN tests it raised four astatides' formation energies by 0.2 eV per At atom, lowered KAtF₄'s by as much, and narrowed the astatides' gaps by up to 0.9 eV.", "With spin–orbit coupling a gap in r²SCAN+rVV10 is usually too narrow, so it needn't be nearer the real one than the gap without."], "caution": "Some of these results are doubtful; see the notes after them.", "values": {"refractive_index_at_long_wavelengths": 3.28, "electronic_permittivity": 10.8, "refractive_index_at_589_nm": 2.75, "refractive_index_at_589_nm_by_polarisation": {"across c": 2.6, "along c": 3.4}, "birefringence_at_long_wavelengths": 0.588, "birefringence_at_589_nm": 0.804, "abbe_number": null, "onset_of_direct_absorption_at_1_per_μm_eV": 1.05, "onset_above_band_gap_eV": 0.49, "onset_of_direct_absorption_at_10_per_μm_eV": 1.1, "direct_absorption_at_589_nm_per_μm": 34, "efficiency_of_an_ideal_solar_cell_0.5_μm_thick_by_direct_absorption_percent": 12.0}, "structure": {"cell": {"a": 4.255, "c": 32.392}, "sites": [["Y", "6c", 0, 0, 0.3807], ["Ge", "3a", 0, 0, 0], ["At", "6c", 0, 0, 0.2207]], "relaxed_in": "r²SCAN+rVV10", "starting_structure": "a guess, made by putting other elements into another crystal's structure, with its cell estimated from like compounds, by learned potentials and a fit to DFT's volumes"}, "ground_state": {"method": "r²SCAN+rVV10", "program": "dft", "energy_above_hull_meV_per_atom": 0, "magnetic_order": "none"}, "notes_on_the_results": {"notes": ["Every transition is moved up by 0.24 eV, which makes the least direct gap 1.05 eV, as in HSE06. The band gap in HSE06 is 0.56 eV, and without phonons nothing is absorbed between the two.", "The transition across r²SCAN+rVV10's least direct gap, at the zone-boundary point k = (0.5, 0, 0.5), is allowed: its Kane energy 2|p|²/m is 1.46 eV, as a mean over polarisations (2.2 across c and 0.00 along c).", "Some polarisation reaches 1 per μm at 1.05 eV, and at 1.53 eV all of them do, a spread of 0.48 eV. By axis, it is first reached at 1.05 eV across c and 1.53 eV along c.", "Up to 8 eV, the mean ε₂, smoothed by 0.1 eV, has peaks of 9.8 at 1.2 eV, 7.9 at 4.4 eV and 10 at 5.6 eV.", "Light of 589 nm lies above the direct gap, so the index there is the real part of a complex one, which we haven't tested and which can change fast with the wavelength. The mean index doesn't rise from 656 nm to 486, where it is 2.99 and 2.43, so it has no Abbe number.", "Sunlight (AM1.5G) offers 64.4 mA/cm² above the band gap of 0.56 eV, of which a film 500 nm thick on a mirror, with no reflection at its front, absorbs 45.5 by direct transitions. With only the radiative loss of a perfect absorber with that gap, a film's efficiency would be 12.0%. With so indirect a gap a real film also absorbs with a phonon's help, as silicon does, and could be far more efficient.", "Spin–orbit coupling, which is left out, narrows the least direct gap by 0.05 eV, and may move the onsets by as much. A solar cell's efficiency could be far from this one.", "Spin–orbit coupling may invert these bands, which would make this spectrum's edge false.", "The remaining notes are on the crystal's structure and ground state.", "In r²SCAN+rVV10, a gap as narrow as this crystal's is often half the real one, or less.", "Spin–orbit coupling takes the ground state's density of states at the Fermi level from 0.00 to 0.03 per eV per atom."]}, "run_times": {"this_property": ["HSE06 single point with band energies (5 atoms, 100 k-points, bands at 2 k-points): 61 s on 16 vCPUs (Intel Xeon).", "r²SCAN+rVV10 single point with independent-particle optics, 2 runs (5 atoms, 242 k-points): 26 s (1 k-point for the optics, 19 empty bands) and 5.8 min (40 empty bands, k·p interpolation between the k-points) on 4 vCPUs (Intel Xeon).", "Together these used 41 vCPU-minutes."]}}